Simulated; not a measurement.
{"formula": "BaSrZn2O2Te2", "space_group": "P3m1", "property": "Bader charges", "method": {"name": "r²SCAN, with Bader's analysis of the density", "program": "our DFT code", "known_error": "In our tests on over 100 crystals, our DFT code's and VASP's mean charges of an element differed by 0.01 e in the median, and by about 0.3 e at most, in perchlorates, where our DFT code's match a calculation with all the electrons."}, "notes": ["A Bader charge is not an oxidation state: in a salt it's usually smaller, and in an alloy it also counts how the atoms share the space.", "Our own script averages the atoms' charges, and gives any maximum of the density on a bond between two like atoms of a non-metal or metalloid to those atoms.", "The values leave out spin–orbit coupling.", "The remaining notes are on the crystal's structure and ground state.", "The gap in r²SCAN is typically 20 to 30% too narrow, by our tests.", "With spin–orbit coupling a gap in r²SCAN is usually too narrow, so it needn't be nearer the real one than the gap without."], "values": {"mean_charges_e": {"Ba": 1.5, "Sr": 1.58, "Zn": 0.78, "O": -1.4, "Te": -0.92}, "mean_basin_volumes_Å3": {"Ba": 27.1, "Sr": 19.6, "Zn": 15.2, "O": 18.7, "Te": 41.4}}, "structure": {"cell": {"a": 4.253, "c": 12.599}, "sites": [["Ba", "1a", 0, 0, 0], ["Sr", "1b", "1/3", "2/3", 0.5003], ["Zn", "1c", "2/3", "1/3", 0.3066], ["Zn", "1c", "2/3", "1/3", 0.7916], ["O", "1c", "2/3", "1/3", 0.4566], ["O", "1c", "2/3", "1/3", 0.942], ["Te", "1a", 0, 0, 0.7074], ["Te", "1b", "1/3", "2/3", 0.222]], "relaxed_in": "r²SCAN", "starting_structure": "a calculated one from the Open Quantum Materials Database"}, "ground_state": {"method": "r²SCAN", "program": "our DFT code", "energy_above_hull_meV_per_atom": 29, "magnetic_order": "none"}, "run_times": {"this_property": ["Our DFT code, r²SCAN single point with Bader charges (8 atoms, 225 k-points): 16 s on 4 vCPUs (AMD EPYC)."]}}